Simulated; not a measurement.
{"formula": "YbNi", "space_group": "Pnma", "property": "a calculation that gave no result", "of": {"calculation": "small strains"}, "method": {"name": "small strains, for the crystal as relaxed in r²SCAN", "program": "The DFT code for the ground state"}, "notes": ["The remaining notes are on the crystal's structure and ground state.", "r²SCAN binds trivalent Yb too weakly, by about 0.6 eV for each Yb atom beyond its usual error, and divalent YbCl₂ by 0.4, in our tests against measurement. It also puts Yb's filled 4f levels too high, which narrows the gap of a compound of divalent Yb or closes it."], "caution": "The crystal's structure or ground state is in some doubt; see the notes after the results.", "structure": {"cell": {"a": 7.305, "b": 3.94, "c": 5.469}, "sites": [["Yb", "4c", 0.1786, 0.25, 0.1206], ["Ni", "4c", 0.0295, 0.25, 0.6087]], "relaxed_in": "r²SCAN", "starting_structure": "a calculated one from the Materials Project"}, "ground_state": {"method": "r²SCAN", "program": "dft", "energy_above_hull_meV_per_atom": 4, "magnetic_order": "antiferromagnetic", "kind_of_order_is_decided_in_this_method": false}, "notes_on_the_results": {"notes": ["A strained cell's electrons did not reach self-consistency.", "The remaining notes are on the crystal's structure and ground state.", "The magnetic order is undecided, since the lowest states are too close to rank with confidence. DFT often gives a metal weak moments that the real one lacks, so this one's may not be real.", "Spin–orbit coupling takes the ground state's density of states at the Fermi level from 2.07 to 4.51 per eV per atom. So large a change may come from a sharp peak, and is then unreliable.", "Spin–orbit coupling takes the ground state's largest spin moment from 0.32 to 0.17 μB."]}, "run_times": {"this_calculation": ["r²SCAN relaxation in a fixed cell for the elastic constants, with its SCF unconverged, 15 runs (16 atoms, 7×7×7 k-mesh, spin-polarised): 5.2 to 22 min each on 16 vCPUs (AMD EPYC), summing to 2.8 h.", "r²SCAN relaxation in a fixed cell for the elastic constants, 6 runs (16 atoms, 7×7×7 k-mesh, spin-polarised): from 14 min (5 steps) to 22 min (4 steps) on 16 vCPUs (AMD EPYC), summing to 1.8 h.", "Together these used 74 vCPU-hours."]}}